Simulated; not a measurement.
{"formula": "VMo2Cr", "space_group": "P4/mmm", "property": "relaxed structure and formation energy", "method": {"name": "r²SCAN", "program": "dft", "known_error": "On alloys and other crystals with few anions or none in our tests, it missed measured formation enthalpies by 0.05 eV per atom and volumes by 1.5% on average. Its competing phases and elements may have used any of our builds. Put on one zero, their energies agreed within 0.13 meV per atom in nine of ten, but about one magnetic run in fifty ended in another state."}, "notes": ["A learned potential took the relaxation's first steps, and DFT finished it. No distortion of lower symmetry was looked for, except any that an order of spins or orbitals brings, so the crystal may be unstable against one.", "The hull is built from a list of measured and predicted phases of these elements, in the same method. Most of those were relaxed by a learned potential and then loosely by DFT, which in a few left the potential's cell as it was.", "In our tests the cohesive energies of 22 transition metals missed by 0.4 eV per atom on average, and a compound carries its elements' errors in proportion.", "The states at the Fermi level are averaged over about 0.1 eV.", "The formation energy is relative to bcc V, bcc Mo and antiferromagnetic bcc Cr.", "Our list of phases has no other structure of this formula, so none was compared.", "r²SCAN puts the magnetic metals Cr, Fe and Co too low in energy beside many of their compounds, so one that has been made can seem unstable, most of all where that element is among its competing phases. In our tests, the formation energies of CoSb, Co₂P, Zr₂Co, HfCo₂, FeGe, FeSi and Cr₃Si lay about 0.1 to 0.2 eV per atom above measured ones, but those of Pt's alloys with Cr or Fe (CrPt₃, FePt, FePt₃ and Fe₃Pt) lay about as far below."], "structure": {"cell": {"a": 4.284, "c": 3.03}, "sites": [["V", "1a", 0, 0, 0], ["Mo", "2e", 0, 0.5, 0.5], ["Cr", "1c", 0.5, 0.5, 0]], "relaxed_in": "r²SCAN", "before_relaxation": {"source": "a calculated one from the Alexandria database", "space_group": "P4/mmm", "cell": {"a": 4.312, "c": 3.042}, "sites": [["V", "1a", 0, 0, 0], ["Mo", "2e", 0, 0.5, 0.5], ["Cr", "1c", 0.5, 0.5, 0]]}}, "values": {"formation_energy_eV_per_atom": 0.009, "energy_above_hull_meV_per_atom": 107, "cohesive_energy_eV_per_atom": 4.85, "band_gap_eV": 0.0, "states_at_fermi_level_per_eV_per_atom": 0.47, "unenhanced_sommerfeld_coefficient_mJ_per_K2_per_mol_of_atoms": 1.12, "density_g_per_cm3": 8.8, "volume_Å3_per_atom": 13.9, "magnetic_order": "none", "dimensions_of_bonding": 3, "is_polar": false, "nearest_neighbours_Å": {"Mo–Cr": 2.62, "V–Mo": 2.62}, "neighbours": {"V": "8 Mo at 2.62 Å, 4 Cr at 3.03 Å and 2 V at 3.03 Å", "Mo": "4 V at 2.62 Å, 4 Cr at 2.62 Å and 6 Mo at 3.03 Å", "Cr": "8 Mo at 2.62 Å, 4 V at 3.03 Å and 2 Cr at 3.03 Å"}, "lowest_mixture_of_other_formulas": [{"formula": "VMo2", "space_group": "I4/mmm", "share_of_atoms": 0.75, "formation_energy_eV_per_atom": -0.131, "structure_is_from": "Alexandria"}, {"formula": "Cr", "share_of_atoms": 0.25}], "energy_above_that_mixture_meV_per_atom": 107}, "notes_on_the_results": {"notes": ["No lower state came from starting with parallel or opposed spins."]}, "run_times": {"relaxation_and_ground_state": ["The learned potential PET-OMat, first guess at the structure, which DFT may not use (4 atoms): 7 s on 4 vCPUs (AMD EPYC).", "r²SCAN single point, 13 runs: from 7 s (4 atoms, 512 k-points, light settings) to 33 s (16 atoms, 128 k-points, spin-polarised, light settings) on 4 vCPUs (AMD EPYC), summing to 3.6 min.", "r²SCAN relaxation, 2 runs (4 atoms): 11 s (648 k-points, 4 steps) and 22 s (588 k-points, spin-polarised, 8 steps) on 4 vCPUs (AMD EPYC).", "r²SCAN relaxation, 3 runs (4 atoms, 3,630 k-points): from 11 s (5 steps) to 19 s (spin-polarised, 5 steps) on 16 vCPUs (AMD EPYC), summing to 45 s.", "r²SCAN single point, 5 runs (spin-polarised, light settings): from 17 s (4 atoms, 504 k-points) to 95 s (8 atoms, 252 k-points) on 4 vCPUs (AMD EPYC), summing to 4.4 min.", "r²SCAN single point with band energies (4 atoms, 784 k-points, bands at 354 k-points): 12 s on 4 vCPUs (AMD EPYC).", "Together these used 48 vCPU-minutes."]}}